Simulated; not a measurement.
{"formula": "In3NpBr6", "space_group": "P2_1/c", "property": "magnetic ground state among collinear orders", "method": {"name": "r²SCAN+U (U = 1 eV on Np)", "program": "dft", "known_error": "Our tests don't give its error for the magnetic order of a compound of Np or Pu, and it can choose the wrong order, or give one to a crystal that really has none."}, "notes": ["The moments are spins alone, and a site's is that within a sphere whose radius is about 0.4 of its atom's shortest bond.", "The values with spin–orbit coupling rest on a further run, with no atom moved and the spins started along c. All the others leave it out. A small change in an actinide's spin doesn't show that the coupling matters little.", "The moments on neptunium are the spins alone, without the orbital moment, which opposes the spin and is usually as large or larger. The real moments on neptunium, and their order, may be quite different, or they may vanish.", "With spin–orbit coupling a gap in r²SCAN+U is usually too narrow, so it needn't be nearer the real one than the gap without."], "caution": "Some of these results are doubtful; see the notes after them.", "structure": {"cell": {"a": 7.591, "b": 8.76, "c": 12.843, "beta": 120.01}, "sites": [["In", "2a", 0, 0, 0], ["In", "4e", 0.1929, 0.0859, 0.7293], ["Np", "2d", 0.5, 0, 0.5], ["Br", "4e", 0.1323, 0.1604, 0.4553], ["Br", "4e", 0.258, 0.7231, 0.4143], ["Br", "4e", 0.4132, 0.0686, 0.2573]], "relaxed_in": "r²SCAN+U (U = 1 eV on Np)", "starting_structure": "a calculated one from the Alexandria database"}, "values": {"magnetic_order": "ferromagnetic", "kind_of_order_is_decided_in_this_method": false, "net_moment_μB_per_formula_unit": 4.0, "magnetisation_T": 0.13, "site_moments_μB": {"Np": 3.78}, "with_spin_orbit": {"sizes_of_spin_moments_μB": {"Np": 3.65}, "net_spin_moment_μB_per_formula_unit": 3.88}, "without_it_on_the_same_k_points": {"sizes_of_spin_moments_μB": {"Np": 3.78}, "net_spin_moment_μB_per_formula_unit": 4.0}}, "ground_state": {"method": "r²SCAN+U", "program": "dft", "energy_above_hull_meV_per_atom": 37}, "notes_on_the_results": {"notes": ["The magnetic order is undecided, since the lowest states are too close to rank with confidence. One of them has opposed spins and no net moment, and the values are for another. The spins lie 7.6 Å or more apart and hardly couple, so they would be paramagnetic at all but the lowest temperatures.", "This is the lowest state found from six collinear starts. The gap depends on the order: in r²SCAN+U and on the same k-points, another state, with opposed spins and no net moment, has a gap that is 0.09 eV wider.", "The electrons with a U may settle in several states, and this is the lowest that a search found in this cell."]}}